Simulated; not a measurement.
{"formula": "FeWO4", "space_group": "Cmmm", "property": "a calculation that gave no result", "of": {"calculation": "the spins' linear response", "settings": {"transition": "Néel", "functional": "r2SCAN"}}, "method": {"name": "the spins' linear response, for the crystal as relaxed in r²SCAN+U (U = 2.5 eV on Fe and 3 eV on W)", "program": "dft"}, "notes": ["The remaining notes are on the crystal's structure and ground state.", "The gap in r²SCAN+U may be too narrow, but a U on Mo or W can also open a gap in a crystal that is really a metal.", "The magnetic orders were compared without spin–orbit coupling, which is strong on W, and can change which is lowest.", "r²SCAN+U can choose the wrong magnetic order, or give one to a crystal that really has none."], "caution": "The crystal's structure or ground state is in some doubt; see the notes after the results.", "structure": {"cell": {"a": 6.437, "b": 6.542, "c": 3.121}, "sites": [["Fe", "2a", 0, 0, 0], ["W", "2c", 0.5, 0, 0.5], ["O", "4h", 0.2042, 0, 0.5], ["O", "4i", 0, 0.3063, 0]], "relaxed_in": "r²SCAN+U (U = 2.5 eV on Fe and 3 eV on W)", "starting_structure": "a calculated one from the Alexandria database"}, "ground_state": {"method": "r²SCAN+U", "program": "dft", "energy_above_hull_meV_per_atom": 79, "magnetic_order": "antiferromagnetic"}, "notes_on_the_results": {"notes": ["The calculation in r²SCAN gave no ordering temperature. The response leaves out the U with which the crystal was relaxed. In this calculation its electrons settled in a metallic state, which is probably not their lowest, so there are no values.", "The remaining notes are on the crystal's structure and ground state.", "The crystal lies 79 meV per atom above another structure of this formula, a measured one (COD 9008124) in space group P2/c.", "A U works against bonds between atoms of Mo or W, and favours moments in their place. In this crystal, atoms of Mo or W have moments, and their polyhedra share edges or faces. Not all such neighbours really bond. But if these do, their moments, their couplings and the gap may be false, and a form with shorter bonds may be more stable. An oxide may also seem much more stable than it is: of 36 with such moments, the U lowered the energy above the hull in 28, and by over 100 meV per atom in 11."]}, "run_times": {"this_calculation": ["r²SCAN single point (12 atoms, 108 k-points, spin-polarised, light settings): 25 s on 4 vCPUs (Intel Xeon)."]}}